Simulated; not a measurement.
{"subject": "a clean grain boundary", "material": "TiO2 (rutile)", "boundary": "(111)[1-10] symmetric tilt boundary", "method": "Plane-wave PAW DFT in our DFT code, at 0 K, without vibrations or spin–orbit coupling. The cell is a periodic bicrystal of 84 atoms, with two equivalent boundaries about 15 Å apart. r²SCAN relaxed its atoms (to 0.01 eV/Å, from a shaken start in place of the program's test for saddles) and its third vector, with the other two held at r²SCAN's bulk lattice. The boundary's energy is the bicrystal's excess over the perfect crystal, on the same k-points in the plane. The work of separation is the energy to part one boundary into two faces in the same repeat, so it has no plastic work and no larger reconstruction. The faces are as the cut leaves them, and may keep part of the boundary. r²SCAN relaxed the faces on a coarser mesh, and their energy is on the bicrystal's. The values in HSE06 and PBEsol are single points on r²SCAN's structures, scaled evenly to each method's own bulk volume. The bicrystal's mesh has 15 k-points (9 in HSE06), a Gaussian smearing of 0.01 eV is extrapolated to none, and the smooth cutoff's middle is 540 eV in r²SCAN, 510 eV in HSE06 and 510 eV in PBEsol. The search for lower electronic states was on for these energies.", "search": "Potentials only proposed the structures. 1,310 trials, many with annealing, varied the grains' slide and the boundary's number of atoms, in repeats of up to 2 coincidence cells, at the crystal's own composition. Most ran on the learned potential NEP89, and the learned potential PET-MAD ranked the best. The first two searches, which were independent, ended on the same energy. r²SCAN relaxed 4 candidates, and this is the lowest that ended soundly, or the simplest within 0.003 J/m² plus 0.7% of it. The cut is the weakest that the potential found among 29 flat and wavy ones, with the two weakest compared in r²SCAN.", "lab_check": "Too few measurements could be compared to pass or fail our energies of oxides' boundaries. The mean error of r²SCAN was 0.83 J/m² for 2 loosely measured polycrystals, MgO and Al₂O₃ (45% of their size). Two or three ordered boundaries stood for each.", "our_tests": "These are of samples from all our crystals. Of 62 boundaries searched again, about three times as long and from other seeds, 4 fell by 3 to 5% in energy and no other by over 1%. In 30, grains 1.7 times as thick changed the energy by 1.3% on average (at most 6.5%), and the excess volume by 0.03 Å (10% of its mean). Relaxing 13 again, with no symmetry and the program's own tolerances and test for saddles, left 12 within 0.5%, while one grain of the other transformed. On six, VASP's r²SCAN was within 3% of our DFT code's in the work of separation, and in the energy within 4%, or 0.003 J/m² for a twin of 0.02.", "doubts": ["Its work of separation is an upper bound, as a larger repeat or a further search may find a weaker cut.", "Some of these results are doubtful; see the notes after them."], "geometry": {"relation": "The upper grain is the lower one turned by 180° about the boundary's normal.", "disorientation_deg": 85, "lower_grain's_directions": {"x": "[1-10]", "y": "[11-2]"}, "r²SCAN_lattice_constants_A": [4.596, 4.596, 2.953], "in_series": ["symmetric tilt about [1-10], at 85° (the tilt angle, which is 0° on (001))", "twins by 180° about the boundary's normal"]}, "boundary_energy_J_m2": {"r²SCAN": 0.684, "HSE06": 0.715, "PBEsol": 0.618}, "work_of_separation_J_m2": {"r²SCAN": 1.97, "HSE06": 1.62, "PBEsol": 1.76}, "agreement": "The methods agree on the sign of the boundary's energy, and span 14% of r²SCAN's value. The methods agree on the sign of the work of separation, and span 18% of r²SCAN's value.", "r²SCAN_plain_faces": {"about": "r²SCAN relaxed the perfect crystal's slab, 14 Å thick or more and in its smallest repeat, at the flat cut on this plane that the potential found weakest. Where the grains' planes differ, it's the mean of their two slabs. Those faces may be polar, and then lie far above the reconstructed ones that a real crystal would have. The work to those faces is the work of that cleaving less the boundary's energy.", "work_of_cleaving_the_perfect_crystal_J_m2": 3.43, "work_of_separation_to_those_faces_J_m2": 2.74}, "r²SCAN_form": {"about": "A bond joins unlike atoms within 2.48 Å, so any between like atoms go uncounted. An atom is disturbed if its nearest shells, of twelve or more atoms, lie, as a root mean square, over a tenth of the shortest bond from their places in either grain. A hole's radius is the distance from its middle to the nearest nucleus. Counts are for one boundary.", "excess_volume_A3_per_A2": 0.03, "repeat_in_coincidence_cells": 1, "repeat's_area_A2": 28.5, "the_boundary's_plane_is": "no mirror or glide plane", "disturbed_atoms_per_nm2": 45.5, "net_bonds_missing_per_nm2": 0.0, "bonds_cut_in_separation_per_nm2": 21.0, "shortest_distances_A": {"bicrystal": {"O–O": 2.54, "O–Ti": 1.78, "Ti–Ti": 2.85}, "bulk": {"O–O": 2.54, "O–Ti": 1.95, "Ti–Ti": 2.95}}, "roomiest_hole's_radius_A": {"bicrystal": 1.94, "bulk": 1.82}}, "r²SCAN_sites": {"about": "The 12 most disturbed of the boundary's unlike sites, and then the bulk's.", "columns": ["element", "height_over_the_boundary_A", "in_each_repeat", "bonds", "shortest_bond_A", "mean_bond_A", "voronoi_volume_A3", "bader_charge_e"], "rows": [["Ti", -0.42, 1, 6, 1.83, 2.01, 8.1, 2.32], ["O", 0.59, 1, 3, 1.92, 1.93, 11.3, -1.16], ["O", 0.45, 1, 3, 1.85, 2.0, 12.0, -1.21], ["O", 0.75, 1, 3, 1.79, 1.96, 11.4, -1.14], ["Ti", 0.81, 1, 6, 1.85, 1.95, 7.6, 2.33], ["Ti", -1.62, 1, 6, 1.78, 1.97, 7.6, 2.33], ["O", -1.44, 1, 2, 1.78, 1.81, 12.8, -1.06], ["O", 0.85, 1, 3, 1.89, 1.97, 11.8, -1.19], ["Ti", 1.65, 1, 6, 1.79, 1.98, 7.8, 2.37], ["O", -1.27, 1, 4, 1.95, 2.12, 11.4, -1.25], ["O", -1.61, 1, 3, 1.92, 1.94, 11.3, -1.18], ["O", -1.79, 1, 3, 1.83, 1.97, 11.8, -1.18], ["Ti", "bulk", null, 6, 1.95, 1.96, 7.6, 2.38], ["O", "bulk", null, 3, 1.95, 1.96, 11.8, -1.19]]}, "band_edges_eV": {"about": "The bicrystal's levels are of its sampled k-points alone, which can miss their extremes by tenths of an eV, and a level within about 0.05 eV of an edge can't be told from it. The grains' edges are the perfect crystal's, aligned by the potentials at the atoms in their middles, and where the grains differ, the edge nearer to midgap is taken, and their offset alone narrows the cell's gap. A level beyond its edge, or a gap wider than the crystal's, comes from that sampling or the thin grains, and means only that no level was found in the gap there.", "r²SCAN": {"gap": 2.15, "the_perfect_crystal's_gap": 2.22, "highest_filled_level_over_the_valence_edge": -0.13, "lowest_empty_level_over_the_conduction_edge": 0.07, "upper_grain's_edges_over_the_lower's": -0.26}, "HSE06": {"gap": 3.33, "the_perfect_crystal's_gap": 3.41, "highest_filled_level_over_the_valence_edge": -0.14, "lowest_empty_level_over_the_conduction_edge": 0.08, "upper_grain's_edges_over_the_lower's": -0.3}, "PBEsol": {"gap": 1.83, "the_perfect_crystal's_gap": 1.86, "highest_filled_level_over_the_valence_edge": -0.13, "lowest_empty_level_over_the_conduction_edge": 0.08, "upper_grain's_edges_over_the_lower's": -0.24}}, "r²SCAN_other_forms": [{"repeat_in_coincidence_cells": 1, "boundary_energy_J_m2": 0.707, "excess_volume_A3_per_A2": 0.0}, {"repeat_in_coincidence_cells": 2, "boundary_energy_J_m2": 0.723, "excess_volume_A3_per_A2": 0.3}], "r²SCAN_structure": {"about": "The relaxed bicrystal, in Cartesian Å. One boundary lies at z = 15.33, and the other at about 1.", "cell": [[3.25, -4.391, 0.0], [3.25, 4.391, 0.0], [-0.31, 0.284, 30.656]], "atoms": ["O 3.21 -3.94 0.47", "Ti 3.29 -1.94 0.51", "O 2.04 2.30 0.56", "O 3.72 -0.08 0.72", "O 1.48 -1.97 0.87", "Ti 5.33 -0.37 1.74", "O 3.59 -1.81 2.59", "O 1.67 0.24 2.75", "O 2.93 2.78 2.92", "Ti 1.61 -1.53 2.93", "O 4.92 0.77 3.11", "Ti 1.56 1.72 3.84", "O 1.69 -1.68 4.80", "O 2.90 0.83 5.06", "O 3.61 -3.61 5.06", "Ti 4.79 0.77 5.08", "O 4.82 -1.15 5.26", "Ti 1.57 -0.16 6.16", "O 4.89 0.71 7.00", "Ti 4.83 -1.24 7.17", "O 3.61 3.17 7.20", "O 2.89 -1.21 7.24", "O 1.62 1.25 7.48", "Ti 1.63 -2.20 8.32", "O 4.88 -1.25 9.16", "O 3.61 1.21 9.41", "O 2.89 -3.17 9.44", "Ti 1.67 1.24 9.48", "O 1.61 -0.71 9.65", "Ti 4.93 0.16 10.48", "O 1.68 1.15 11.38", "Ti 1.71 -0.77 11.56", "O 2.89 3.61 11.59", "O 3.60 -0.83 11.59", "O 4.81 1.68 11.85", "Ti 4.94 -1.72 12.80", "O 1.58 -0.77 13.53", "Ti 4.89 1.53 13.71", "O 3.57 -2.78 13.72", "O 4.83 -0.24 13.89", "O 2.91 1.81 14.06", "Ti 1.17 0.37 14.91", "O 1.77 -2.42 15.78", "O 2.78 0.08 15.92", "O 4.46 -2.30 16.08", "Ti 3.21 1.94 16.13", "O 3.29 3.94 16.18", "Ti 3.14 -1.51 16.98", "O 3.15 2.06 17.98", "O 4.35 -0.44 18.10", "Ti 3.08 4.02 18.20", "O 1.79 -0.42 18.28", "O 3.02 -2.87 18.39", "Ti 3.04 0.49 19.26", "O 3.04 4.03 20.11", "O 1.81 1.55 20.36", "Ti 2.99 -2.82 20.39", "O 4.36 1.58 20.40", "O 3.13 -0.90 20.62", "Ti 3.01 2.53 21.44", "O 3.08 -2.78 22.31", "O 1.11 -0.84 22.55", "O 5.07 -0.85 22.57", "Ti 3.04 -0.85 22.58", "O 3.08 1.08 22.80", "Ti -0.15 0.14 23.65", "O 3.11 -0.80 24.50", "Ti 3.15 1.13 24.72", "O 1.12 1.13 24.73", "O 5.08 1.13 24.75", "O 3.11 3.07 24.99", "Ti 3.18 -2.25 25.86", "O 3.07 1.18 26.69", "O 1.83 -1.30 26.91", "Ti 3.20 3.11 26.91", "O 4.38 -1.26 26.94", "O 3.15 -3.75 27.19", "Ti 3.15 -0.20 28.04", "O 3.17 3.15 28.91", "O 4.40 0.70 29.02", "Ti 3.11 -3.73 29.10", "O 1.84 0.72 29.20", "O 3.04 -1.77 29.32", "Ti 3.05 1.79 30.32"]}, "notes_on_the_results": {"doubts": ["In our r²SCAN runs a stack of (101) twins, which is the α-PbO₂ structure, lies below rutile, so a boundary can gain by growing it."]}, "run_times": ["search for the boundary's low forms, on the learned potential NEP89 (in LAMMPS) and the learned potential PET-MAD, 2 runs: 777 to 979 s each on 16 vCPUs (AMD EPYC, Intel Xeon).", "r²SCAN relaxation of the bulk, in our DFT code (6 atoms): 9 s on 16 vCPUs (AMD EPYC).", "r²SCAN relaxation of one form of the boundary, with single points of it and of the perfect crystal, in our DFT code, 4 runs (84 to 168 atoms): 66 to 505 s each on 16 vCPUs (AMD EPYC, Intel Xeon).", "r²SCAN single points of the bicrystal and the perfect crystal, in our DFT code (84 atoms): 525 s on 16 vCPUs (Intel Xeon).", "search for the weakest cut, on the learned potential PET-MAD (84 atoms): 146 s on 16 vCPUs (Intel Xeon).", "r²SCAN relaxation and single point of the cleaved cell, in our DFT code, 2 runs (84 atoms): 381 to 446 s each on 16 vCPUs (Intel Xeon).", "HSE06 relaxation of the bulk, in our DFT code (6 atoms): 50 s on 16 vCPUs (AMD EPYC).", "HSE06 single points of the bicrystal and the perfect crystal, in our DFT code (84 atoms): 70 s on one H100.", "HSE06 single point of the cleaved cell, in our DFT code (84 atoms): 55 s on one H100.", "PBEsol relaxation of the bulk, in our DFT code (6 atoms): 7 s on 16 vCPUs (AMD EPYC).", "PBEsol single points of the bicrystal and the perfect crystal, in our DFT code (84 atoms): 11 s on one H100.", "PBEsol single point of the cleaved cell, in our DFT code (84 atoms): 11 s on one H100.", "r²SCAN single points of the bicrystal and the perfect crystal, in our DFT code, 2 runs (90 to 168 atoms): 17 to 28 s each on one H100.", "search for the perfect crystal's weakest flat cut, on the learned potential PET-MAD (42 atoms): 81 s on 8 vCPUs (AMD EPYC).", "r²SCAN relaxation and single point of the cleaved cell, in our DFT code (42 atoms): 14 s on one H100."]}